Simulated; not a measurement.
{"formula": "AgGaS2", "space_group": "I-42d", "property": "the gap in a hybrid whose share of exact exchange follows the crystal's screening", "method": {"name": "a dielectric-dependent hybrid, starting from the crystal as relaxed in r²SCAN", "program": "dft", "run_in": "DD-r²SCANH with spin–orbit coupling", "in_general": "DD-r²SCANH is r²SCAN with a share 1/ε∞ of exact exchange at every range. Elements beyond Ni bring spin–orbit coupling, except beside some lanthanides. Zero-point motion, narrowing wide gaps by up to 1 eV, is omitted. Allowing for both, over 39 solids (Riemelmoser et al., 2026, Nat. Commun. 17, 8323) its mean error was 0.1 eV for gaps under 4.5 eV and 0.4 above. HSE06 rivals it only below 2 eV. The DFT code gives the permittivity and the levels, and our own scripts find the band edges among them.", "caveats": ["This hybrid has no fitted number, but its authors chose r²SCAN as its base by agreement with measured band gaps, and this crystal may have been among those compared."]}, "notes": ["The DFT code calculated the crystal as relaxed in r²SCAN, with no atom moved, in the dielectric-dependent hybrid DD-r²SCANH, which here is r²SCAN with 16.0% exact exchange at every range."], "structure": {"cell": {"a": 5.758, "c": 10.384}, "sites": [["Ag", "4a", 0, 0, 0], ["Ga", "4b", 0, 0, 0.5], ["S", "8d", 0.2894, 0.25, 0.125]], "relaxed_in": "r²SCAN", "starting_structure": "a measured one from the Crystallography Open Database"}, "values": {"band_gap_by_DD-r²SCANH_in_eV": 2.61, "excess_of_the_least_direct_gap_over_the_band_gap_by_DD-r²SCANH_in_eV": 0, "electronic_permittivity_by_r²SCAN": 6.25}, "notes_on_the_results": {"notes": ["That share is the inverse of the electronic permittivity, which by perturbation theory in r²SCAN is 6.25, the mean of the principal values 6.04, 6.35 and 6.35.", "Band gap in DD-r²SCANH, with spin–orbit coupling: 2.61 eV, direct, at Γ. Without the coupling the band gap is 2.62 eV."]}, "run_times": {"this_calculation": ["r²SCAN DFPT permittivity and Born charges with their ground state (8 atoms, 5×5×5 k-mesh, 6×6×6 k-mesh for the field's response in a reduced basis): 4.8 min on 16 vCPUs (Intel Xeon).", "r²SCAN-based global hybrid single point with band energies (8 atoms, 75 k-points, bands at 3 k-points): 81 s on 16 vCPUs (Intel Xeon).", "r²SCAN+SOC single point with band energies (8 atoms, 32 k-points, with a search for the band edges over many further k-points): 1.9 min on 16 vCPUs (Intel Xeon).", "r²SCAN-based global hybrid+SOC single point with band energies (8 atoms, 75 k-points, bands at 1 k-point): 5.7 min on 16 vCPUs (Intel Xeon).", "Together these used 3.7 vCPU-hours."]}}